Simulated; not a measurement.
{"formula": "LaZnF5", "space_group": "C2/c", "property": "band gap", "method": {"name": "HSE06, without phonons or spin–orbit coupling, but for the values that name the coupling", "program": "dft"}, "notes": ["HSE06's band edges were sought on its k-mesh, at points where the ground state's bands lie at or near their edges, and where its own levels pointed to a narrower gap. So a place that symmetry doesn't fix is usually taken from those bands, and is only rough.", "Coordinates of k are in the reciprocal axes of the conventional cell."], "values": {"band_gap_eV": 7.56, "gap_type": "indirect, but nearly direct", "valence_top_at": "near k = (0, 0.5, 0)", "conduction_bottom_at": "Γ", "least_direct_gap_eV": 7.57, "least_direct_gap_at": "Γ", "band_gap_with_spin_orbit_eV": 7.55}, "structure": {"cell": {"a": 9.331, "b": 6.761, "c": 7.967, "beta": 115.22}, "sites": [["La", "4e", 0, 0.443, 0.25], ["Zn", "4a", 0, 0, 0], ["F", "4e", 0, 0.0861, 0.25], ["F", "8f", 0.0106, 0.304, 0.9692], ["F", "8f", 0.2307, 0.0219, 0.6181]], "relaxed_in": "r²SCAN", "starting_structure": "a calculated one from the Alexandria database"}, "ground_state": {"method": "r²SCAN", "program": "dft", "energy_above_hull_meV_per_atom": 103, "band_gap_eV": 5.88, "magnetic_order": "none"}, "notes_on_the_results": {"notes": ["The gap with spin–orbit coupling is HSE06's, less the 0.01 eV that the coupling takes from the gap in r²SCAN on this structure."], "on_the_method": {"known_error": "In our tests on 19 halides to which it gave over 6 eV, HSE06 was 2 eV narrower than the measured gap on average."}}, "run_times": {"this_property": ["HSE06 single point with band energies (14 atoms, 30 k-points, bands at 9 k-points): 23 s on 16 vCPUs (AMD EPYC).", "r²SCAN+SOC single point with band energies (14 atoms, 48 k-points, with a search for the band edges over many further k-points): 12 s on 16 vCPUs (AMD EPYC).", "Together these used 9.3 vCPU-minutes.", "Of these, the runs added for a study of the band edges with spin–orbit coupling (methods run: r²SCAN+SOC) used 3.2 vCPU-minutes.", "A calculation may also rest on runs that weren't added for it."]}}